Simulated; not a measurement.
{"formula": "NaCe2Br6", "space_group": "P-31m", "property": "effective masses", "method": {"name": "r²SCAN+U without spin–orbit coupling or phonons, as the bare bands' conductivity masses, averaged over each edge's carriers at 300 K", "program": "The DFT code and BoltzTraP2 26.3.1"}, "notes": ["A carrier's mass is the harmonic mean over directions.", "The distance to the next band is the least at one k-point, among the states within 0.1 eV of the edge.", "The masses are averaged over magnetic domains.", "A density-of-states mass is that of one band with both spins which would hold as many carriers.", "The moments are held in their order, which a real crystal may have lost at 300 K. Another order, even of nearly the same energy, can halve or double a heavy mass.", "Values are capped at 50 mₑ. A heavier mass is only rough, and the interpolation's noise can make it far too light.", "These masses can depend strongly on the U, and with the same U two codes differed by a quarter in one of our tests. Real carriers in such a crystal may hop as small polarons, which are left out.", "The remaining notes are on the crystal's structure and ground state.", "In our tests on UO₂, CeO₂ and CeF₃, the gap in r²SCAN+U was about 1 to 3 eV too narrow (against the measured gaps in Chen and Kaltsoyannis, J. Phys. Chem. C 126, 11426, 2022; Lukens et al., Chemical Science, 2023; and Itoh et al., Journal of Luminescence, 2009).", "r²SCAN+U can choose the wrong magnetic order, or give one to a crystal that really has none."], "caution": "Some of these results are doubtful; see the notes after them.", "values": {"electron_mass_mₑ": 14, "electron_masses_by_direction_mₑ": {"in the ab plane": 9.2, "along c": "over 50"}, "electron_density_of_states_mass_mₑ": 9.2, "effective_density_of_conduction_states_at_300_K_per_cm3": 7e+20, "conduction_bottom_at": "M", "distance_to_the_next_conduction_band_of_its_spin_eV": 0.18, "distance_to_the_conduction_bottom_of_the_other_spin_eV": 0.47, "hole_mass_mₑ": "over 50", "hole_masses_by_direction_mₑ": {"in the ab plane": "over 50", "along c": "over 50"}, "hole_density_of_states_mass_mₑ": 16, "effective_density_of_valence_states_at_300_K_per_cm3": 1.6e+21, "valence_top_at": "A", "distance_to_the_next_valence_band_of_its_spin_eV": 1.08, "distance_to_the_valence_top_of_the_other_spin_eV": "over 3"}, "structure": {"cell": {"a": 7.565, "c": 6.566}, "sites": [["Na", "1a", 0, 0, 0], ["Ce", "2d", "1/3", "2/3", 0.5], ["Br", "6k", 0.3397, 0, 0.2475]], "relaxed_in": "r²SCAN+U (U = 1 eV on Ce)", "starting_structure": "a guess, made by putting other elements into a known structure and scaling its cell"}, "ground_state": {"method": "r²SCAN+U", "program": "dft", "energy_above_hull_meV_per_atom": 45, "magnetic_order": "ferromagnetic", "kind_of_order_is_decided_in_this_method": false}, "notes_on_the_results": {"notes": ["Electrons, whose edge lies at M: 9.25 mₑ in the ab plane and 210 along c, with a harmonic mean of 13.6. Their density-of-states mass, that of one band with both spins which would hold as many carriers as all their valleys do, is 9.18 mₑ. At the edge's own wavevector, the next band of its spin lies 0.19 eV higher. Among the states within 0.1 eV of the edge, that vertical distance falls to about 0.18 eV. The other spin's edge lies about 0.47 eV higher.", "The valence band comes within 0.02 eV of its top at M too.", "Holes, whose edge lies at A: 80 mₑ in the ab plane and 97 along c, with a harmonic mean of 85. Their band comes within 0.02 eV of that edge at M, where the gap counts as direct. Their density-of-states mass, that of one band with both spins which would hold as many carriers as all their valleys do, is 16.0 mₑ. At the edge's own wavevector, the next band of its spin lies 1.11 eV lower. Among the states within 0.1 eV of the edge, that vertical distance falls to about 1.08 eV. The other spin's edge lies about 4.08 eV lower.", "HSE06 puts a band edge in another valley, so the masses may differ from these.", "The gap of these bands, 0.22 eV, is well under HSE06's, 0.68, so their edges may be other states than the real ones, or have other shapes.", "The conduction band may be cerium's 4f, which r²SCAN misplaces.", "The remaining notes are on the crystal's structure and ground state.", "The crystal's relaxation moved far from the starting structure.", "The magnetic order is undecided, since the lowest states are too close to rank with confidence.", "In its magnetic order, a distortion strains the crystal by up to 1.1% and shifts atoms by up to 0.08 Å, which is averaged out in the structure that is given."], "on_the_method": {"known_error": "We have no test on magnets or on bands as narrow as its electrons' and holes', whose masses depend strongly on the functional and the U, and whose real carriers often hop as small polarons."}}, "run_times": {"this_property": ["r²SCAN+U single point with band energies, 5 runs (9 atoms, 192 k-points, spin-polarised): from 58 s (bands at 52 k-points) to 2.4 min (bands at 320 k-points) on 16 vCPUs, summing to 7.4 min.", "BoltzTraP2, band interpolation and Boltzmann transport (9 atoms, 6 bands, 283 irreducible k-points): 5 s on 4 vCPUs (AMD EPYC).", "Together these used 2.0 vCPU-hours."]}}